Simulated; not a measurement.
{"formula": "MnO", "space_group": "Fm-3m", "property": "the electronic and static permittivities, Born charges and optical vibrations at Γ", "method": {"name": "the dielectric response, starting from the crystal as relaxed in RPBE", "program": "our DFT code", "run_in": "RPBE", "as_run": ["Our DFT code calculated the response to a field and the vibrations at Γ by perturbation theory in RPBE, for the relaxed crystal, in its magnetic order and averaged over that order's domains."], "by_quantity": ["birefringence: RPBE, of the electrons alone, at long wavelengths; in size", "refractive index: RPBE, of the electrons alone, at long wavelengths"], "in_general": "Perturbation theory gives the electronic permittivity and, except in most magnets, the Born charges. Where it can't take the ground state's functional, another stands in. Harmonic vibrations give the ions' part. Against measurements, r²SCAN's electronic permittivity was typically 5% off (HSE06's 2%), at worst 31% high or 66% low, and the top frequency 3%. Across 120 crystals, r²SCAN's static permittivity was typically 4% off below 20, and 21% above. Our DFT code gives the electrons' response and force constants. A repeat uses VASP. Our own scripts take slopes where runs give only forces or Berry phases, impose symmetry and sum rules, find the modes, and apply Gonze and Lee's formulas.", "caveats": ["In our tests r²SCAN's ε∞ was 7% above measurement in GaAs, but 29% in Cu₂O, whose band edge has d states."]}, "notes": ["Our DFT code calculated the response to a field and the vibrations at Γ by perturbation theory in RPBE, for the relaxed crystal, in its magnetic order and averaged over that order's domains."], "caution": "Some of these results are doubtful; see the notes after them.", "values": {"electronic_permittivity": 7.5, "static_permittivity": 54.0, "refractive_index": 2.738, "birefringence": 0, "lowest_optical_vibration_at_Γ_in_cm⁻¹": 159, "highest_vibration_at_Γ_without_the_longitudinal_shift_in_cm⁻¹": 159, "highest_vibration_at_Γ_with_the_longitudinal_shift_in_cm⁻¹": 427}, "structure": {"cell": {"a": 4.489}, "sites": [["Mn", "4a", 0, 0, 0], ["O", "4b", 0.5, 0.5, 0.5]], "relaxed_in": "RPBE", "starting_structure": "a measured one from the Crystallography Open Database"}, "notes_on_the_results": {"notes": ["Electronic permittivity ε∞, with the ions held: 7.50. Well below the gap and above the vibrations, the mean gives a refractive index of 2.738. In RPBE, whose gaps are usually too narrow, the least direct gap is only 1.50 eV, so the index and the figures that follow from it may be too large. In our tests r²SCAN's ε∞ was 7% above measurement in GaAs, but 29% in Cu₂O, whose band edge has d states.", "Born charges in e, as means over directions: Mn +2.59, O −2.59.", "Static permittivity, with the ions free and the cell held: 54.0. The ions' part comes from the vibration at 159 cm⁻¹, whose kinetic energy is 77% O and 23% Mn.", "Optical vibrations at Γ, without the longitudinal shift, in cm⁻¹: 159* (×3). Those marked * are infrared-active. With the field that a long polar wave brings, the highest frequency in any direction is 427 cm⁻¹."], "on_the_method": {"caveats": ["In RPBE, whose gaps are usually too narrow, the least direct gap is only 1.50 eV, so the index and the figures that follow from it may be too large."]}}, "run_times": {"this_calculation": ["Our DFT code, RPBE DFPT Γ-point phonons, permittivity and Born charges with their ground state (4 atoms, 500 k-points, 600-point k-mesh for the field's response in a reduced basis, spin-polarised): 34 s on 16 vCPUs (Intel Xeon)."]}}